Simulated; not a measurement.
{"formula": "BaYScO4", "space_group": "Pnma", "property": "electric field gradients and quadrupole couplings", "method": {"name": "r²SCAN", "program": "dft", "known_error": "In our tests on 74 crystals, 83 quadrupole couplings of various elements lay typically 10% from the measured ones, and within 25% four times in five, though small ones can be far off."}, "notes": ["The gradients are for atoms at rest. Vzz is the tensor's principal value of largest size. A coupling is the size of eQVzz/h, for the isotope's tabulated quadrupole moment Q (Stone, IAEA, INDC(NDS)-0833, 2021). A site's number counts its element's sites in the structure's order.", "The remaining notes are on the crystal's structure and ground state.", "The gap in r²SCAN is typically 20 to 30% too narrow, by our tests."], "caution": "Some of these results are doubtful; see the notes after them.", "structure": {"cell": {"a": 13.51, "b": 5.786, "c": 10.472}, "sites": [["Ba", "4c", 0.0897, 0.25, 0.1081], ["Ba", "4c", 0.2874, 0.25, 0.8314], ["Y", "4c", 0.0822, 0.25, 0.4822], ["Y", "4c", 0.3576, 0.25, 0.1869], ["Sc", "4c", 0.0312, 0.25, 0.7811], ["Sc", "4c", 0.3074, 0.25, 0.4758], ["O", "4c", 0.2054, 0.25, 0.3129], ["O", "4c", 0.4079, 0.25, 0.6239], ["O", "8d", 0.0094, 0.0046, 0.6362], ["O", "8d", 0.1142, 0.5008, 0.8665], ["O", "8d", 0.212, 0.0054, 0.554]], "relaxed_in": "r²SCAN", "starting_structure": "a guess, made by putting other elements into another crystal's structure, and relaxing or resizing it with learned potentials"}, "values": {"sites": {"Ba1": {"Vzz_1e21_V_per_m2": 7.17, "asymmetry": 0.41, "isotope": "137Ba", "quadrupole_coupling_size_MHz": 40.9, "highest_NQR_line_MHz": 21.0}, "Ba2": {"Vzz_1e21_V_per_m2": 15.2, "asymmetry": 0.25, "isotope": "137Ba", "quadrupole_coupling_size_MHz": 86.8, "highest_NQR_line_MHz": 43.8}, "Y1": {"Vzz_1e21_V_per_m2": 3.05, "asymmetry": 0.47}, "Y2": {"Vzz_1e21_V_per_m2": 5.63, "asymmetry": 0.03}, "Sc1": {"Vzz_1e21_V_per_m2": 4.12, "asymmetry": 0.23, "Vzz_axis": "towards a neighbouring O", "isotope": "45Sc", "quadrupole_coupling_size_MHz": 21.9, "highest_NQR_line_MHz": 4.67}, "Sc2": {"Vzz_1e21_V_per_m2": -1.3, "asymmetry": 0.03, "Vzz_axis": "at 82° to its shortest bond (to O)", "isotope": "45Sc", "quadrupole_coupling_size_MHz": 6.89, "highest_NQR_line_MHz": 1.48}, "O1": {"Vzz_1e21_V_per_m2": 1.43, "asymmetry": 0.01, "isotope": "17O", "quadrupole_coupling_size_MHz": 0.884, "highest_NQR_line_MHz": 0.265}, "O2": {"Vzz_1e21_V_per_m2": -1.26, "asymmetry": 0.77, "isotope": "17O", "quadrupole_coupling_size_MHz": 0.778, "highest_NQR_line_MHz": 0.214}, "O3": {"Vzz_1e21_V_per_m2": 1.32, "asymmetry": 0.71, "isotope": "17O", "quadrupole_coupling_size_MHz": 0.817, "highest_NQR_line_MHz": 0.227}, "O4": {"Vzz_1e21_V_per_m2": 1.51, "asymmetry": 0.58, "isotope": "17O", "quadrupole_coupling_size_MHz": 0.935, "highest_NQR_line_MHz": 0.265}, "O5": {"Vzz_1e21_V_per_m2": 1.78, "asymmetry": 0.8, "isotope": "17O", "quadrupole_coupling_size_MHz": 1.1, "highest_NQR_line_MHz": 0.301}}}, "ground_state": {"method": "r²SCAN", "program": "dft", "energy_above_hull_meV_per_atom": 0, "magnetic_order": "none"}, "notes_on_the_results": {"notes": ["Where the asymmetry is near 1, Vzz's sign and axis say little."]}, "run_times": {"this_property": ["r²SCAN single point with electric field gradients (56 atoms, 60 k-points): 34 s on 16 vCPUs (AMD EPYC)."]}}